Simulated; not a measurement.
{"formula": "K2NpGeTe4", "space_group": "P2/m", "property": "Mössbauer parameters", "of": {"nucleus": "237Np"}, "method": {"name": "r²SCAN+rVV10", "program": "dft", "known_error": "In our tests its isomer shifts missed 6 measured ones by 6 mm/s on average, of a range of 92."}, "notes": ["The parameters are for atoms at rest. They are calculated with harder PAW data than usual. Velocities are for the γ ray of 59.54 keV. The coupling is eQVzz, for the ground level's tabulated quadrupole moment Q of +3886 mb (Stone, IAEA, INDC(NDS)-0833, 2021).", "The isomer shift is against NpAl₂, from the density at the nucleus by a straight line that is fitted to the measured shifts of 6 sites. So few sites, of which only one is in a metal, make the known error itself unsure. The one of Np(VI) was missed by 16 mm/s when it was left out of the fit. We haven't compared this nucleus's calculated couplings with measured ones.", "Spin–orbit coupling is left out, which can move the gradients at and beside Np and Te. In our tests it moved some heavy elements' by next to nothing, and Bi's in Bi₂Se₃ by over half.", "The gradients are those of the magnetic state, whose order, uneven filling of the orbitals or slight distortion can give a site a gradient or an asymmetry that the structure's symmetry forbids.", "The remaining notes are on the crystal's structure and ground state.", "A partly filled 5f shell has several states in r²SCAN, and a calculation can end in one that is up to 0.1 eV per atom above the lowest, with another gap and another ranking of the magnetic orders.", "The ground state's moments on neptunium are the spins alone, without the orbital moments that spin–orbit coupling brings. The real moments on neptunium, and their order, may be quite different, or they may vanish.", "With moments on an open 5f shell, the gap in r²SCAN+rVV10 was typically one to two thirds of HSE06's in our tests, both without spin–orbit coupling, which may narrow them.", "r²SCAN+rVV10 can choose the wrong magnetic order, or give one to a crystal that really has none."], "structure": {"cell": {"a": 7.748, "b": 4.462, "c": 8.363, "beta": 107.4}, "sites": [["K", "1a", 0, 0, 0], ["K", "1e", 0.5, 0.5, 0], ["Np", "1f", 0, 0.5, 0.5], ["Ge", "1g", 0.5, 0, 0.5], ["Te", "2m", 0.2397, 0, 0.7065], ["Te", "2n", 0.2655, 0.5, 0.2995]], "relaxed_in": "r²SCAN+rVV10", "starting_structure": "a calculated one from the Alexandria database"}, "values": {"sites": {"Np": {"isomer_shift_mm_per_s": 4, "quadrupole_coupling_mm_per_s": null}}}, "ground_state": {"method": "r²SCAN+rVV10", "program": "dft", "energy_above_hull_meV_per_atom": 71, "magnetic_order": "antiferromagnetic"}, "notes_on_the_results": {"notes": ["At Np the calculation gives a quadrupole coupling eQVzz of −18.57 mm/s, from Vzz = −9.49 along a and η = 0.89, with Vzz in 10²¹ V/m².", "No quadrupole coupling is given as a value, since the f shell may be partly filled, and this calculation can't be relied on for which of its orbitals are filled.", "No hyperfine field is given, since at Np it usually comes mostly from the 5f electrons' orbital moment, which needs spin–orbit coupling."]}, "run_times": {"this_property": ["r²SCAN+rVV10 single point with electric field gradients (16 atoms, 72 k-points, spin-polarised, 800 eV cutoff): 3.1 min on 16 vCPUs (AMD EPYC)."]}}